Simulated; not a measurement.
{"step": "IrCl(CO)3* → Ir(CO)3* + Cl*", "covered_by": "Ir*, 16 in the cell, or 15.6 a nm²", "face": "IrAl(110)", "about": "Part of a network of reactions for the thermal atomic layer deposition of IrAl on itself. The slab was cut from the crystal at rev-vdW-DF2's lattice (a = 3.006 Å), and is 6.5 Å thick, with its lowest 50% of atoms held and Al and Ir outermost. In rev-vdW-DF2 it had the lowest surface energy, by only 1 to 3%, of 8 endings of 5 low-index faces that aren't polar, each in its smallest cell, at chemical potentials midway between those of the film's equilibria with its two neighbouring solids. In rev-vdW-DF2's tests of this slab with Cl, CO and an adatom, a finer k-mesh than the energies' moved an energy of adsorption by up to 0.04 eV (2.2%), a wider cell (where the site was the same) by 0.02 eV (1.0%), and more held layers by 0.08 eV (4.1%), where the percentages are of those energies' mean size.", "method": "Plane-wave PAW DFT in our DFT code. rev-vdW-DF2 made the structures and vibrations, from starts that learned potentials proposed, and r²SCAN+rVV10, optB88-vdW and RPBE are single points on those structures. optB88-vdW is close kin to rev-vdW-DF2, so their agreement shows little. RPBE has no dispersion, so it binds large fragments too weakly, to the slab and to each other. A star marks what is adsorbed. Energies are electronic, with no zero-point energy unless they say so. PET-MAD ran with D3 dispersion. The slab is Al32Ir32, with its lowest 32 atoms held, in a cell of 1.02 nm² by 27.5 Å, with a dipole correction. Its k-mesh is 2×2 shifted for structures and 3×3 for energies, which are extrapolated from a Gaussian smearing of 0.2 eV. Each energy had a search for lower electronic states. rev-vdW-DF2's also tested for a magnet, and the other methods have spin only where it found one. In a bond or a structure the slab's atoms are marked (s) and the layer's (l), and z is from the slab's highest atom under the layer alone. Atoms count as bonded within 1.22 times the sum of their covalent radii plus 0.1 Å, and hollows of different stacking aren't told apart. Wavenumbers are with the slab held still, so by the reduced mass the stretch of a bond to one of its atoms is too low, by up to about half where that atom is much the lighter. The layer is held still too, so the stretch of a heavy atom's bond to one of its light atoms can be several times too low. The layer serves as the surface. Its atoms stay near their places in the lowest arrangement found in which all touch the slab, and none of the slab's moves by over about 1.8 Å. Each energy is taken against that layer alone. Whatever the equation names is added to the whole layer. Whether such a layer would form, or last at a process's temperature, isn't tested here. Each reactant and product is at its lowest found, in a cell of its own with the whole layer.", "the_layer_alone_in_rev-vdW-DF2": {"copies_by_their_bonds": {"Ir to 1 Al and 2 Ir": 4, "Ir to 2 Al and 2 Ir": 4, "Ir to 2 Al and 1 Ir": 4, "Ir to 1 Al and 1 Ir": 4}, "contacts_of_bonding_length_between_copies": {"Ir–Ir": 44}}, "search": "The learned potential PET-MAD began 18 scans and 40 guesses with the bonds half made, and refined the lowest. Another search began from a low pose of IrCl(CO)3* that DFT had relaxed, and DFT also tried pulling that apart. DFT tried only the lowest few paths, and a lower one may exist. Moves between sites are taken to be faster than the step.", "known_errors": ["Against 15 barriers of small molecules on Ru, Rh, Ir and NiAl, derived from measurements (three are those of functionals that match molecular beams, one of them RPBE), the mean absolute error was 0.41 eV (46% of the mean size) in rev-vdW-DF2, 0.50 (55%) in r²SCAN+rVV10, 0.35 (39%) in optB88-vdW and 0.16 (18%) in RPBE. On average rev-vdW-DF2 put the 7 from the gas 0.56 eV (77%) too low, the 5 splittings on the surface 0.29 eV (31%) too low and the 3 recombinations 0.28 eV (22%) too high. In rev-vdW-DF2, 29 differences between them of over 0.2 eV (0.87 on average) were 58% off, and 86% had the right sign. So rev-vdW-DF2 missed our pass mark (0.2 eV and 25%, with differences under 50% off and 85% right in sign). RPBE met it. Trends between faces are barely tested. No measured case had a halogen, a precursor or a large ligand, or was on Mo or a silicide.", "In all 26 whole reactions that were checked against tabulated enthalpies (of metal halides, carbonyls and RuO₄), all four methods put the way from the gaseous precursor to the film too far uphill, by a mean 1.6 to 1.9 eV a molecule (47% to 57% of the mean size). Their spread doesn't show this error, and how it's shared among the steps is unknown.", "That check is of clean faces. Among spectators only two values were checked, water's binding among O on Ru and CO's barrier to burning among O on Rh (with 0.44 of a layer, against the measured 0.5), and the mean absolute error was 0.18 eV (20% of the mean size) in rev-vdW-DF2, 0.33 (37%) in r²SCAN+rVV10, 0.18 (21%) in optB88-vdW and 0.27 (30%) in RPBE. These are too few for a pass.", "A lower arrangement may exist. A fragment that is no step's reactant has seldom had such a start.", "Of 161 random states and tops on covered faces, a search twice as long from another seed found one lower by over 0.1 eV for 29 (18%), by 1.12 eV at most, and only a higher one for 25. It found one for 1 of the 2 that had none.", "In 14 random cases with no spin in the narrower cells, VASP's r²SCAN+rVV10 gave the saddles' heights over their two ends within 0.008 eV of this program's on average (1.0% of their mean size), and 0.04 eV at worst."], "outcome": "The top is a saddle that was converged on DFT's forces, with a negative curvature along its mode. DFT relaxations from its two sides gave the structures before and after it. Those could stop at 0.05 eV/Å, so either may be a shelf and no true minimum.", "top_above_the_reactants_eV": {"covered": {"rev-vdW-DF2": 0.14, "r²SCAN+rVV10": 0.16, "optB88-vdW": 0.11, "RPBE": 0.12, "range": "0.05 eV, 38% of their mean size (0.05 eV without RPBE)"}}, "top_above_the_free_molecule_eV": {"covered": {"rev-vdW-DF2": -3.95, "r²SCAN+rVV10": -4.49, "optB88-vdW": -3.86, "RPBE": -2.24, "range": "2.25 eV, 62% of their mean size (0.63 eV without RPBE)", "signs": "agree"}}, "rates": {"about": "By transition-state theory, at kT/h over the highest in free energy of the top and the two sides, with no tunnelling, diffusion or count of equivalent paths. Where two fragments meet, a constant is per site, and is to be multiplied by both coverages. The adsorbate's atoms vibrate harmonically on a rigid slab, with imaginary modes and those under 50 cm⁻¹ raised to that, which understates the entropy of what is loosely bound. They leave out the layer's own vibrations and the entropy of its arrangements. The products apart have no energy here, so no rise to them is counted.", "°C": [200, 300, 400], "forward": {"rev-vdW-DF2_zero_point_change_to_the_top_eV": -0.01, "rev-vdW-DF2_prefactor_over_the_top_at_300_°C_per_s": "5.2e+12", "log10_rate_constant_per_s": {"rev-vdW-DF2": [11.4, 11.6, 11.8], "r²SCAN+rVV10": [11.1, 11.4, 11.6], "optB88-vdW": [11.7, 11.9, 12.0], "RPBE": [11.6, 11.8, 12.0], "range": [0.6, 0.5, 0.4], "range_without_RPBE": [0.6, 0.5, 0.4]}}, "from_the_gas": {"about": "Of an ideal gas that is trapped at every collision, and then either leaves or takes this step, on 15 sites a nm².", "collisions_per_site_and_s_at_10_Pa": [4600.0, 4200.0, 3800.0], "log10_chance_per_collision": {"rev-vdW-DF2": [0.0, 0.0, 0.0], "r²SCAN+rVV10": [0.0, 0.0, 0.0], "optB88-vdW": [0.0, 0.0, 0.0], "RPBE": [0.0, 0.0, 0.0], "range": [0.0, 0.0, 0.0], "range_without_RPBE": [0.0, 0.0, 0.0]}}}, "in_rev-vdW-DF2": {"apart": {"IrCl(CO)3*": "Ir to 4 Ir; C to 1 Ir (×2); Cl to 1 Ir"}, "along_the_path": {"before": {"eV_against_the_top_on_the_structures_mesh": -0.15, "parting_Ir1–Cl8_Å": 2.54, "bonded": "Ir to 4 Ir; C to 1 Ir (×2); Cl to 1 Ir"}, "top": {"eV_against_the_top_on_the_structures_mesh": 0.0, "parting_Ir1–Cl8_Å": 3.06, "bonded": "Ir to 4 Ir; C to 1 Ir (×2); Cl to 1 Ir"}, "after": {"eV_against_the_top_on_the_structures_mesh": -0.16, "parting_Ir1–Cl8_Å": 3.66, "bonded": "Ir to 4 Ir; C to 1 Ir (×2); Cl to 2 Ir"}}, "at_the_top": {"bonds_to_the_slab_Å": {"Ir1–Ir(l)": [2.65, 2.72, 2.74, 2.77], "C2–Ir(l)": [2.02], "C6–Ir(l)": [1.97], "Cl8–Ir(l)": [2.39]}, "own_bonds_Å": {"Ir1–C2": 2.08, "C2–O3": 1.18, "Ir1–C4": 1.87, "C4–O5": 1.15, "Ir1–C6": 2.1, "C6–O7": 1.18}, "bader_charge_e": -0.53, "bader_charges_e": {"Ir1": 0.42, "C2": 0.82, "O3": -1.06, "C4": 0.98, "O5": -1.08, "C6": 0.82, "O7": -1.06, "Cl8": -0.37}, "work_function_eV": {"the_layer_alone": 5.6, "with_it": 6.08}, "wavenumbers_cm-1": "94i 48 54 62 71 78 85 99 139 212 217 253 357 401 414 426 453 471 481 502 528 1808 1832 2021", "structure_Å": "Ir1 0.00 0.00 4.10; C2 1.52 1.40 4.29; O3 2.19 1.85 5.15; C4 0.85 -1.14 5.32; O5 1.41 -1.88 6.00; C6 -1.79 -1.08 4.30; O7 -2.47 -1.36 5.22; Cl8 -1.68 2.53 4.54; Ir(l) -1.72 -1.19 2.33; Ir(l) 0.95 -1.04 1.86; Ir(l) 1.21 1.66 2.31; Ir(l) -1.45 1.58 2.36"}}, "notes": ["On the clean face's lowest proposed path DFT found no saddle, as it only falls towards the products, so there is no top to compare."], "doubts": ["Some of these results are doubtful; see the notes after them."], "notes_on_the_results": {"doubts": ["On PET-MAD 63 of 112 starts of IrCl(CO)3* broke up, so it may split as it lands. Its state is only the lowest that stayed whole."]}, "run_times": ["a search for a fragment's layers with the learned potential PET-MAD (84 atoms): 1,103 s on 16 vCPUs (AMD EPYC).", "anneals by molecular dynamics, and relaxations with a learned potential, and not DFT (80 atoms): 140 s on one shared H100.", "relaxations with a learned potential, and not DFT (80 atoms): 1 s on one shared H100.", "rev-vdW-DF2 relaxation of a slab in our DFT code, 3 runs (80 atoms): 100 to 182 s each on 16 vCPUs (AMD EPYC, Intel Xeon).", "rev-vdW-DF2 single point on a slab in our DFT code, with a search for lower electronic states, 4 runs (80 to 88 atoms): 33 to 814 s each on 16 vCPUs (AMD EPYC, Intel Xeon).", "a search for a fragment's poses with the learned potential PET-MAD (88 atoms): 1,267 s on 16 vCPUs (Intel Xeon).", "a search for a step's saddles with the learned potential PET-MAD, 2 runs (88 atoms): 1,433 to 1,593 s each on 16 vCPUs (Intel Xeon).", "rev-vdW-DF2 search for a saddle and its ends in our DFT code, with the learned potential PET-MAD choosing the steps, 3 runs (88 atoms): 460 to 2,753 s each on 16 vCPUs (AMD EPYC, Intel Xeon).", "r²SCAN+rVV10 single point on a slab in our DFT code, with a search for lower electronic states, 2 runs (80 to 88 atoms): 178 to 196 s each on 16 vCPUs (AMD EPYC, Intel Xeon).", "optB88-vdW single point on a slab in our DFT code, with a search for lower electronic states, 2 runs (80 to 88 atoms): 67 to 106 s each on 16 vCPUs (Intel Xeon).", "RPBE single point on a slab in our DFT code, with a search for lower electronic states, 2 runs (80 to 88 atoms): 55 to 176 s each on 16 vCPUs (Intel Xeon).", "rev-vdW-DF2 force constants of an adsorbate by finite differences in our DFT code, 2 runs (88 atoms): 402 to 668 s each on 16 vCPUs (AMD EPYC, Intel Xeon)."]}